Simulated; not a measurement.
{"material": "amorphous Zn₄₂Ga₃₀Sn₂₈ oxide", "nominal_atomic_percent": {"Ga": 12.35, "O": 58.85, "Sn": 11.52, "Zn": 17.28}, "how_its_cells_were_made": "The learned potential PET-MAD-S 1.6 cooled 6 melts of about 98 atoms (starting temperature 3200 to 3700 K) at 70 to 81 K/ps, with its pressure corrected to DFT's, to 45% of their starting temperature, and then to 300 K in a few ps. VASP, in r²SCAN+rVV10 without spin, then relaxed each glass's atoms and volume at 0 K. Springs kept the hot anions from pairing. So fast a quench leaves more disorder than a real glass has, and the composition may really crystallise or unmix.", "cell": "Number 5 of 5. One cell's values scatter about the glass's.", "atoms_in_the_cell": {"Ga": 12, "O": 57, "Sn": 11, "Zn": 17}, "structure": {"method": "A learned potential's quench, last relaxed in r²SCAN+rVV10 by our DFT code.", "cubic_cell_side_angstrom": 10.652, "positions_angstrom": {"Ga": [[9.11, 0.85, 2.3], [5.45, 8.11, 9.78], [4.02, 5.42, 10.53], [3.82, 9.7, 2.39], [10.25, 5.91, 10.3], [4.99, 0.08, 9.71], [7.12, 9.57, 1.59], [9.02, 2.79, 7.93], [0.38, 2.97, 0.64], [1.91, 0.92, 1.5], [1.21, 0.13, 4.29], [6.53, 7.86, 6.5]], "O": [[3.23, 3.71, 4.63], [5.53, 9.08, 2.67], [0.99, 1.34, 10.61], [6.68, 3.94, 1.09], [5.13, 2.68, 7.25], [3.73, 0.59, 1.37], [2.92, 10.16, 3.95], [9.21, 4.7, 4.89], [3.8, 3.58, 0.3], [3.21, 5.76, 1.64], [9.28, 10.24, 0.79], [3.83, 9.06, 9.56], [0.69, 0.75, 7.94], [6.24, 9.58, 10.55], [5.69, 10.42, 8.0], [3.13, 7.2, 4.15], [10.27, 6.2, 8.49], [5.7, 1.82, 10.0], [5.44, 6.64, 0.25], [2.52, 8.42, 7.12], [8.67, 5.27, 0.25], [7.92, 4.28, 7.84], [0.67, 4.4, 10.26], [1.05, 1.86, 5.1], [1.63, 2.72, 2.04], [5.73, 0.91, 4.89], [9.5, 2.55, 1.48], [4.65, 2.92, 2.8], [8.81, 1.64, 6.48], [7.67, 9.26, 6.04], [7.21, 6.14, 6.23], [6.5, 3.66, 5.27], [2.82, 6.34, 9.42], [4.41, 5.72, 6.37], [8.88, 1.82, 3.91], [7.02, 0.9, 1.8], [5.09, 4.7, 8.95], [9.7, 7.35, 6.01], [2.68, 8.49, 1.59], [9.17, 9.86, 8.39], [10.4, 3.72, 7.01], [5.26, 8.44, 5.29], [1.06, 9.39, 9.61], [0.53, 0.32, 2.6], [1.48, 5.21, 3.52], [7.91, 7.83, 1.24], [8.27, 9.79, 3.23], [9.07, 2.01, 9.52], [0.04, 7.97, 3.18], [3.04, 0.35, 6.56], [6.42, 6.08, 3.1], [1.45, 5.91, 6.62], [2.5, 3.43, 7.97], [0.5, 7.1, 0.72], [5.74, 7.46, 8.11], [0.26, 9.69, 5.42], [3.41, 0.98, 9.22]], "Sn": [[1.67, 7.02, 2.56], [5.98, 4.57, 7.1], [10.23, 0.2, 9.74], [9.28, 5.6, 6.82], [4.11, 2.88, 9.01], [2.37, 10.15, 8.3], [10.04, 2.9, 5.1], [7.09, 5.99, 1.22], [2.73, 5.51, 5.24], [2.97, 4.01, 2.55], [5.6, 2.24, 1.27]], "Zn": [[4.86, 2.71, 4.72], [7.37, 1.83, 5.1], [9.8, 8.45, 1.53], [5.08, 7.34, 3.64], [9.4, 8.64, 4.53], [4.92, 0.81, 6.64], [3.75, 6.94, 7.79], [0.76, 7.8, 6.6], [7.39, 5.13, 4.38], [7.46, 10.14, 7.88], [1.86, 2.04, 6.88], [8.26, 3.28, 0.2], [6.58, 9.85, 4.4], [1.42, 4.96, 8.41], [9.93, 10.6, 6.75], [2.15, 7.98, 10.4], [3.45, 9.13, 5.51]]}}, "density": {"method": "The volume that VASP's r²SCAN+rVV10 gave after the learned potential's quench.", "known_error": "It was 4% from the measured density (root mean square) in 45 oxide glasses and dense films.", "g_per_cm3": 5.72}, "thermal_conductivity": {"method": "Calculated by the harmonic theory of Allen and Feldman, in r²SCAN+rVV10 without spin, by our plane-wave PAW DFT code. That relaxed the cell's atoms again at its volume, to 0.003 eV/Å, and found its force constants by perturbation theory, at 500 eV and Γ. They were interpolated to 4×4×4 wavevectors, with the long-ranged forces of the Born charges. A mode's diffusivity sums its couplings to the others by the heat flux, and we gave that sum's delta function a Gaussian's standard deviation of 1 meV, which is four spacings of the lower half of the modes. The modes have Bose–Einstein statistics, and the structure is frozen at every temperature. Anharmonicity, the long free paths of sound waves, any electrons' heat and a film's interfaces are left out.", "known_error": "It usually reads low, and it failed its check on films. For about 55 bulk oxide glasses at room temperature, it gave a median 0.8 of the measured value, and 0.65 to 1.1 for eight in ten. About a quarter of those were measured as diffusivities, which we multiplied by our own heat capacities. For 19 oxide and nitride films the median was 0.8 too, but that range was 0.5 to 1.6, and it predicted the changes between one laboratory's films no better than assuming none. In–Zn and In–Ga–Zn oxides read 0.45 to 0.75, and no oxide of Hf or Zr could be checked. Other temperatures are nearly unchecked, and the cold values can be much lower still, as Si₃N₄'s was at 100 K.", "at_300_k_w_per_m_k": 0.746, "along_x_y_and_z_at_300_k_w_per_m_k": [0.701, 0.778, 0.76], "by_temperature_w_per_m_k": {"100 K": 0.431, "150 K": 0.56, "200 K": 0.647, "250 K": 0.706, "300 K": 0.746, "400 K": 0.796, "500 K": 0.824, "600 K": 0.84}}, "dielectric_response": {"method": "Perturbation theory in r²SCAN+rVV10 by our DFT code, on a shifted 2×2×2 mesh, with the ions' part from the harmonic modes at Γ. One soft mode can dominate that part in a cell.", "known_error": "These weren't themselves checked against measurements. In 356 oxide cells both constants were a median 2% above those of a method in VASP, whose static constant erred by about 25% against measured oxides. That one was 1.6 to 1.8 times too high for five of nine films with much La or Zr, and only 0.4 to 0.6 of the four highest measured constants, those of Nb₂O₅, SrTa₂O₆, LaLuO₃ and a bismuth borate.", "electronic_dielectric_constant": 3.96, "static_dielectric_constant": 13.3, "mean_born_charges_e": {"Ga": 2.96, "O": -2.01, "Sn": 3.91, "Zn": 2.13}}, "notes_on_the_results": {"remarks": ["One melt gave no relaxation. The relaxation stalled."]}, "run_times": ["r²SCAN+rVV10 relaxation, perturbation theory with a field and Allen–Feldman sums in our DFT code (97 atoms): 525 s on 16 vCPUs (AMD EPYC)."]}